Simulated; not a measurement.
{"formula": "C13H17NOS", "space_group": "P-1", "property": "orbital make-up of the electronic states", "method": {"name": "r²SCAN+rVV10, with Löwdin's projections of the states", "program": "our DFT code", "known_error": "In our tests on 61 crystals, our DFT code and VASP agreed within 0.05 eV on a centre and 1 point on a share nine times in ten, but another choice of orbitals often changes a share by 10 to 60% of itself, and typically moves a centre by 0.1 eV, or by 0.3 for an early metal's d and 0.7 for a metal's p."}, "notes": ["Our DFT code projects the states on free atoms' orbitals, made orthogonal by Löwdin's method, and our own script averages over energy, so counts and shares are approximate.", "A shell's centre is the mean energy of the middle 80% of its filled states, over all its element's atoms, and its marks are the means around their 10% and 90% points. Its count includes its share of the bonds, so a formally empty shell has one too.", "Energies are from the valence-band top, and states are counted down to −12 eV. A shell may have gaps between its marks, so its centre is a mean and needn't be a level. Weight in a distant band can pull a mark far out, and the centre too.", "The shares of the highest filled and the lowest empty state are means over any states that are degenerate with them. Those within 0.3 eV can differ, since a flatter band nearby can outweigh that state.", "The rest of the states lies in shells that aren't named, such as most elements' outer s, or in no orbital, as between the atoms.", "The remaining notes are on the crystal's structure and ground state.", "In a crystal of molecules, the gap in r²SCAN+rVV10 was typically 35 to 45% narrower than by G₀W₀ in our tests."], "caution": "Some of these results are doubtful; see the notes after them.", "structure": {"cell": {"a": 6.035, "b": 7.478, "c": 13.488, "alpha": 98.7, "beta": 91.42, "gamma": 102.16}, "sites": [["C", "2i", 0.0278, 0.3437, 0.1221], ["C", "2i", 0.0326, 0.7663, 0.9714], ["C", "2i", 0.0606, 0.429, 0.7315], ["C", "2i", 0.0994, 0.5124, 0.3384], ["C", "2i", 0.1215, 0.5567, 0.8309], ["C", "2i", 0.1547, 0.2875, 0.4473], ["C", "2i", 0.1638, 0.0942, 0.3961], ["C", "2i", 0.1974, 0.9441, 0.6831], ["C", "2i", 0.2137, 0.7488, 0.6362], ["C", "2i", 0.2436, 0.7815, 0.0202], ["C", "2i", 0.31, 0.8997, 0.121], ["C", "2i", 0.3326, 0.5708, 0.8796], ["C", "2i", 0.3925, 0.6815, 0.9725], ["H", "2i", 0.0197, 0.7096, 0.2558], ["H", "2i", 0.0733, 0.2769, 0.5183], ["H", "2i", 0.0862, 0.1574, 0.9929], ["H", "2i", 0.1294, 0.9405, 0.7579], ["H", "2i", 0.1776, 0.9729, 0.1458], ["H", "2i", 0.1931, 0.3519, 0.1583], ["H", "2i", 0.2167, 0.4154, 0.6942], ["H", "2i", 0.2466, 0.1014, 0.3245], ["H", "2i", 0.2582, 0.028, 0.4442], ["H", "2i", 0.2912, 0.7517, 0.5636], ["H", "2i", 0.3166, 0.6918, 0.6851], ["H", "2i", 0.3232, 0.3771, 0.4612], ["H", "2i", 0.3394, 0.8157, 0.1779], ["H", "2i", 0.3651, 0.0365, 0.6906], ["H", "2i", 0.4428, 0.3107, 0.9911], ["H", "2i", 0.45, 0.4929, 0.8438], ["H", "2i", 0.4667, 0.0034, 0.1186], ["O", "2i", 0.0584, 0.0195, 0.6217], ["N", "2i", 0.0161, 0.3671, 0.383], ["S", "2i", 0.3708, 0.6314, 0.3565]], "relaxed_in": "r²SCAN+rVV10", "starting_structure": "a measured one from the Crystallography Open Database"}, "values": {"filled_shells": {"C 2p": {"electrons_per_atom": 2.8, "centre_eV": -5.28, "lower_mark_eV": -9.1, "upper_mark_eV": -1.8}, "H 1s": {"electrons_per_atom": 0.7, "centre_eV": -5.67, "lower_mark_eV": -9.8, "upper_mark_eV": -3.0}, "O 2p": {"electrons_per_atom": 4.3, "centre_eV": -4.11, "lower_mark_eV": -7.9, "upper_mark_eV": -1.3}, "N 2p": {"electrons_per_atom": 3.1, "centre_eV": -5.67, "lower_mark_eV": -10.3, "upper_mark_eV": -0.8}, "S 3p": {"electrons_per_atom": 4.4, "centre_eV": -1.33, "lower_mark_eV": -5.0, "upper_mark_eV": -0.1}}, "shares_within_0.3_eV_of_the_valence_band_top_percent": {"S 3p": 84, "C 2p": 9, "N 2p": 2, "H 1s": 1, "O 2p": 1, "the rest": 3}, "shares_within_0.3_eV_of_the_conduction_band_bottom_percent": {"C 2p": 50, "N 2p": 17, "S 3p": 16, "H 1s": 7, "the rest": 9}, "shares_of_the_highest_filled_state_percent": {"S 3p": 77, "C 2p": 12, "O 2p": 4, "N 2p": 3, "H 1s": 1, "the rest": 3}, "shares_of_the_lowest_empty_state_percent": {"C 2p": 49, "N 2p": 18, "S 3p": 15, "H 1s": 8, "the rest": 9}}, "ground_state": {"method": "r²SCAN+rVV10", "program": "our DFT code", "energy_above_hull_meV_per_atom": 155, "magnetic_order": "none"}, "notes_on_the_results": {"notes": ["What a shell has below the lowest energy that is counted, as in the 2s bands of N, O and F, is left out, so its count can be short. That limit may run through a band here, so the marks and centres of N 2p may depend on it.", "The remaining notes are on the crystal's structure and ground state.", "Its volume ends 8% smaller than in the measured structure from which it began. The calculation leaves out thermal and zero-point expansion.", "The crystal's relaxation began in space group P1 with 66 atoms in the primitive cell, and ended within 0.03 Å of the higher symmetry of space group P-1."]}, "run_times": {"this_property": ["Our DFT code, r²SCAN+rVV10 single point with density of states (66 atoms, 60 k-points, 400-point k-mesh for the density of states): 4.2 min on 16 vCPUs (AMD EPYC)."]}}